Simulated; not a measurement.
{"formula": "ScHf3N4", "space_group": "Pm-3m", "property": "orbital make-up of the electronic states", "method": {"name": "r²SCAN, with Löwdin's projections of the states", "program": "our DFT code", "known_error": "In our tests on 61 crystals, our DFT code and VASP agreed within 0.05 eV on a centre and 1 point on a share nine times in ten, but another choice of orbitals often changes a share by 10 to 60% of itself, and typically moves a centre by 0.1 eV, or by 0.3 for an early metal's d and 0.7 for a metal's p."}, "notes": ["Our DFT code projects the states on free atoms' orbitals, made orthogonal by Löwdin's method, and our own script averages over energy, so counts and shares are approximate.", "A shell's centre is the mean energy of the middle 80% of its filled states, over all its element's atoms, and its marks are the means around their 10% and 90% points. Its count includes its share of the bonds, so a formally empty shell has one too.", "What a shell has below the lowest energy that is counted, as in the 2s bands of N, O and F, is left out, so its count can be short.", "Energies are from the Fermi level, and states are counted down to −12 eV. A shell may have gaps between its marks, so its centre is a mean and needn't be a level. Weight in a distant band can pull a mark far out, and the centre too.", "Densities of states are of both spins, and are converged to about 5%, except beside narrow peaks and in dips. Those at the Fermi level are averaged over about 0.1 eV, so beside a steep edge they take in its tail.", "The rest of the states lies in shells that aren't named, such as most elements' outer s, or in no orbital, as between the atoms. Most metals' empty p shells aren't projected on, so their neighbours' counts and shares take in part of that weight.", "The d shell of Sc is wide enough to take in part of the neighbours' states, so its weight in the filled states and at the Fermi level can be too high.", "These states are calculated without spin–orbit coupling, which would split Hf 5d."], "values": {"filled_shells": {"Sc 3d": {"electrons_per_atom": 1.6, "centre_eV": -4.32, "lower_mark_eV": -6.8, "upper_mark_eV": -0.5}, "Hf 5d": {"electrons_per_atom": 2.4, "centre_eV": -4.81, "lower_mark_eV": -7.4, "upper_mark_eV": -0.7}, "N 2p": {"electrons_per_atom": 4.2, "centre_eV": -5.59, "lower_mark_eV": -7.3, "upper_mark_eV": -4.0}}, "states_at_the_fermi_level_per_eV_per_atom": 0.26, "mean_states_per_eV_per_atom_in_ranges_from_the_fermi_level": {"−1.5 to 0 eV": 0.18, "−0.3 to 0 eV": 0.24, "0 to 0.3 eV": 0.29, "0 to 1.5 eV": 0.34}, "shares_at_the_fermi_level_percent": {"Hf 5d": 61, "Sc 3d": 19, "N 2p": 16, "the rest": 4}, "states_at_the_fermi_level_per_eV_per_atom_of_its_element": {"Sc 3d": 0.39, "Hf 5d": 0.42, "N 2p": 0.084}}, "structure": {"cell": {"a": 4.513}, "sites": [["Sc", "1a", 0, 0, 0], ["Hf", "3c", 0, 0.5, 0.5], ["N", "1b", 0.5, 0.5, 0.5], ["N", "3d", 0.5, 0, 0]], "relaxed_in": "r²SCAN", "starting_structure": "a calculated one from the Alexandria database"}, "ground_state": {"method": "r²SCAN", "program": "our DFT code", "energy_above_hull_meV_per_atom": 7, "magnetic_order": "none"}, "notes_on_the_results": {"notes": ["Within 1.5 eV of the Fermi level the density of states, per eV and atom and averaged over about 0.1 eV, is highest (0.40) at +1.20 eV. Within 1.5 eV of the Fermi level it is lowest (0.11) at the lower end of that range."]}, "run_times": {"this_property": ["Our DFT code, r²SCAN single point with density of states (8 atoms, 8×8×8 k-mesh, 15×15×15 k-mesh for the density of states): 14 s on 4 vCPUs (AMD EPYC)."]}}